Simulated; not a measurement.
{"formula": "Sr3GaO", "space_group": "Pm-3m", "property": "electric field gradients and quadrupole couplings", "method": {"name": "r²SCAN+rVV10", "program": "dft", "known_error": "In our tests on 74 crystals, none a known magnet or with a U, 83 quadrupole couplings lay typically 10% from the measured ones, but small ones can be far off, and in four salts with nearly degenerate d orbitals Fe's Mössbauer splittings were mostly 1.6 to 3 times too large."}, "notes": ["The gradients are for atoms at rest. Vzz is the tensor's principal value of largest size. A coupling is the size of eQVzz/h, for the isotope's tabulated quadrupole moment Q (Stone, IAEA, INDC(NDS)-0833, 2021).", "The remaining notes are on the crystal's structure and ground state.", "r²SCAN+rVV10 can give a metal moments that are too large, or that the real one lacks, and can choose the wrong order."], "caution": "Some of these results are doubtful; see the notes after them.", "structure": {"cell": {"a": 5.099}, "sites": [["Sr", "3c", 0, 0.5, 0.5], ["Ga", "1a", 0, 0, 0], ["O", "1b", 0.5, 0.5, 0.5]], "relaxed_in": "r²SCAN+rVV10", "starting_structure": "a calculated one from the Alexandria database"}, "values": {"sites": {"Sr": {"Vzz_1e21_V_per_m2": -9.26, "asymmetry": 0.0, "Vzz_axis": "along ⟨100⟩ (towards a neighbouring O)", "isotope": "87Sr", "quadrupole_coupling_size_MHz": 68.3, "highest_NQR_line_MHz": 11.4}, "Ga": {"Vzz_1e21_V_per_m2": 3.49, "asymmetry": 0.0, "isotope": "69Ga", "quadrupole_coupling_size_MHz": 14.4, "highest_NQR_line_MHz": 7.22}, "O": {"Vzz_1e21_V_per_m2": -0.76, "asymmetry": 0.0, "isotope": "17O", "quadrupole_coupling_size_MHz": 0.469, "highest_NQR_line_MHz": 0.141}}}, "ground_state": {"method": "r²SCAN+rVV10", "program": "dft", "energy_above_hull_meV_per_atom": 21, "magnetic_order": "antiferromagnetic"}, "notes_on_the_results": {"notes": ["Among the atoms of Sr, Vzz lies along 3 different directions.", "At Ga and O, a coarser mesh of k-points may change the gradient by up to a quarter, or by 0.04 × 10²¹ V/m² where it is small.", "The gradients are those of the magnetic state, whose order, uneven filling of the orbitals or slight distortion can give a site a gradient or an asymmetry that the structure's symmetry forbids. Where it makes a site's atoms differ, the largest is given. Vzz runs from −9.26 to −6.91 at Sr. An NQR line leaves out the hyperfine field of that order, which would split it.", "The remaining notes are on the crystal's structure and ground state.", "In its magnetic order, a distortion strains the crystal by up to 1.4% and shifts atoms by up to 0.01 Å, which is averaged out in the structure that is given."]}, "run_times": {"this_property": ["r²SCAN+rVV10 single point with electric field gradients, 2 runs (20 atoms, spin-polarised): 39 s (196 k-points) and 71 s (392 k-points) on 16 vCPUs (AMD EPYC)."]}}